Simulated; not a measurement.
{"formula": "Zr2MoB2", "space_group": "P4/mbm", "property": "plasma frequency and Fermi velocity", "method": {"name": "r²SCAN", "program": "The DFT code and BoltzTraP2 26.3.1", "known_error": "In our tests on 28 metals, its plasma frequencies missed the measured ones by 13% in the median and were mostly too high, most of all in the magnets Fe and FeSn, at 1.7 and 2.6 times the measured."}, "notes": ["BoltzTraP2 interpolated the bands from 165 irreducible k-points. The sums over the Fermi surface are at 300 K, without spin–orbit coupling. The plasma frequency is Drude's, unscreened. All electrons are taken to have one mean free path λ, which isn't calculated. Correlations that make electrons heavier are left out."], "structure": {"cell": {"a": 6.342, "c": 3.419}, "sites": [["Zr", "4g", 0.1852, 0.6852, 0], ["Mo", "2b", 0, 0, 0.5], ["B", "4h", 0.399, 0.899, 0.5]], "relaxed_in": "r²SCAN", "starting_structure": "a calculated one from the Alexandria database"}, "values": {"plasma_frequency_eV": 4.51, "rms_fermi_velocity_1e5_m_per_s": 4.54, "resistivity_times_mean_free_path_1e-16_ohm_m2": 11.6, "lowest_plasma_frequency_eV": 3.86, "highest_plasma_frequency_eV": 5.6, "resistivity_times_mean_free_path_along_best_axis_1e-16_ohm_m2": 7.54, "resistivity_times_mean_free_path_along_worst_axis_1e-16_ohm_m2": 16.0}, "ground_state": {"method": "r²SCAN", "program": "dft", "energy_above_hull_meV_per_atom": 70, "magnetic_order": "none"}, "notes_on_the_results": {"notes": ["The plasma frequency is 3.86 eV in the ab plane and 5.60 along c, with a root mean square of 4.51. On their own k-mesh, these sums have 0.52 states per eV and atom at the Fermi level.", "The resistivity times λ is 16.0 × 10⁻¹⁶ Ω m² in the ab plane and 7.54 along c, with a harmonic mean of 11.6."]}, "run_times": {"this_property": ["r²SCAN single point with band energies (10 atoms, 288 k-points, bands at 69 k-points): 12 s on 4 vCPUs (AMD EPYC).", "r²SCAN single point with band energies, 2 runs (10 atoms, 288 k-points): 6 s (bands at 165 k-points) and 8 s (bands at 320 k-points) on 16 vCPUs (AMD EPYC).", "BoltzTraP2, band interpolation and Boltzmann transport, 2 runs (10 atoms, 9 bands): 4 s (69 irreducible k-points) and 5 s (165 irreducible k-points) on 4 vCPUs (AMD EPYC).", "Together these used 5.1 vCPU-minutes."]}}